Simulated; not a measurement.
{"formula": "MnRhSnO6", "space_group": "P4_2nm", "property": "orbital make-up of the electronic states", "method": {"name": "r²SCAN+U (U = 1.7 eV on Mn), with Löwdin's projections of the states", "program": "our DFT code", "known_error": "In our tests on eleven compounds of Cr to Ni, VASP's U, which acts on other orbitals than our DFT code's, gave the d states 1 to 9 points more of the valence edge, in one made the lowest empty state another band's, and moved the d states' centre up by up to 0.4 eV and the anion's p down by up to 0.6 in the five where those were compared, while another choice of orbitals often changes a share by 10 to 60% of itself."}, "notes": ["Our DFT code projects the states on free atoms' orbitals, made orthogonal by Löwdin's method, and our own script averages over energy, so counts and shares are approximate.", "A shell's centre is the mean energy of the middle 80% of its filled states, over all its element's atoms, and its marks are the means around their 10% and 90% points. Its count includes its share of the bonds, so a formally empty shell has one too.", "What a shell has below the lowest energy that is counted, as in the 2s bands of N, O and F, is left out, so its count can be short.", "Energies are from the valence-band top, and states are counted down to −12 eV, or −17 for Sn 5s. A shell may have gaps between its marks, so its centre is a mean and needn't be a level. Weight in a distant band can pull a mark far out, and the centre too.", "The U lowers the filled states of the shell that it acts on and raises the empty ones, so these figures depend on its size.", "The shares of the highest filled and the lowest empty state are means over any states that are degenerate with them. Those within 0.3 eV can differ, since a flatter band nearby can outweigh that state.", "The rest of the states lies in shells that aren't named, such as most elements' outer s, or in no orbital, as between the atoms. Most metals' empty p shells aren't projected on, so their neighbours' counts and shares take in part of that weight.", "These states are calculated without spin–orbit coupling, which would split Sn 5p.", "The remaining notes are on the crystal's structure and ground state.", "The magnetic orders were compared without spin–orbit coupling, which is strong on Rh, and can change which is lowest.", "r²SCAN+U can choose the wrong magnetic order, or give one to a crystal that really has none."], "caution": "The crystal's structure or ground state is in some doubt; see the notes after the results.", "values": {"filled_shells": {"Mn 3d": {"electrons_per_atom": 4.8, "centre_eV": -4.91, "lower_mark_eV": -6.8, "upper_mark_eV": -2.3}, "Rh 4d": {"electrons_per_atom": 6.9, "centre_eV": -3.52, "lower_mark_eV": -6.7, "upper_mark_eV": -0.6}, "Sn 5s": {"electrons_per_atom": 0.6, "centre_eV": -7.51, "lower_mark_eV": -8.6, "upper_mark_eV": -3.3}, "Sn 5p": {"electrons_per_atom": 0.8, "centre_eV": -5.31, "lower_mark_eV": -7.2, "upper_mark_eV": -2.4}, "O 2p": {"electrons_per_atom": 4.9, "centre_eV": -3.86, "lower_mark_eV": -6.8, "upper_mark_eV": -1.4}}, "shares_within_0.3_eV_of_the_valence_band_top_percent": {"O 2p": 50, "Rh 4d": 44, "Mn 3d": 4, "the rest": 2}, "shares_within_0.3_eV_of_the_conduction_band_bottom_percent": {"Rh 4d": 52, "O 2p": 42, "Mn 3d": 3, "Sn 5p": 1, "the rest": 2}, "shares_of_the_highest_filled_state_percent": {"O 2p": 52, "Rh 4d": 42, "Mn 3d": 4, "the rest": 1}, "shares_of_the_lowest_empty_state_percent": {"Rh 4d": 54, "O 2p": 38, "Mn 3d": 4, "Sn 5p": 1, "the rest": 3}, "other_spins_edge_below_the_valence_band_top_eV": 0.3, "other_spins_edge_above_the_conduction_band_bottom_eV": 1.0, "top_and_bottom_have_opposite_spins": false}, "structure": {"cell": {"a": 4.55, "c": 9.236}, "sites": [["Mn", "2a", 0, 0, 0], ["Rh", "2a", 0, 0, 0.3339], ["Sn", "2a", 0, 0, 0.6655], ["O", "4c", 0.1846, 0.1846, 0.1598], ["O", "4c", 0.1963, 0.1963, 0.8403], ["O", "4c", 0.2034, 0.2034, 0.4967]], "relaxed_in": "r²SCAN+U (U = 1.7 eV on Mn)", "starting_structure": "a calculated one from the Alexandria database"}, "ground_state": {"method": "r²SCAN+U", "program": "our DFT code", "energy_above_hull_meV_per_atom": 80, "magnetic_order": "ferrimagnetic"}, "notes_on_the_results": {"notes": ["The remaining notes are on the crystal's structure and ground state.", "The electrons with a U may settle in several states, and this is the lowest that a search found in this cell.", "The crystal has moments on Rh, which has no U, and in our tests on such compounds so narrow a gap in r²SCAN+U was typically a seventh of HSE06's."]}, "run_times": {"this_property": ["Our DFT code, r²SCAN+U single point with density of states (18 atoms, 196 k-points, 864-point k-mesh for the density of states, spin-polarised): 71 s on 16 vCPUs (AMD EPYC)."]}}